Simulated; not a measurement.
{"formula": "NbMnRuAl", "space_group": "F-43m", "property": "magnetocrystalline anisotropy and orbital moments", "method": {"name": "r²SCAN with spin–orbit coupling, in the projected form, by second variation, summed by tetrahedra", "program": "dft", "known_error": "On 20 ferromagnetic metals in our tests, given their measured structures and orders, it had the measured easy direction for 16 and the anisotropy constant within a factor of two for 10, but another order can reverse its sign. r²SCAN has no unique form for spins that can tilt. On 60 random magnets with small cells, in the DFT code but with smearing, older PAW data and coarser k-meshes, the spin–orbit part in its multicollinear form, which we trust less, differed from the projected form's by a median of 21%, and had the other sign for 6. In the projected form, second variation came within 10% of self-consistent runs for 56 of the 58 of those that had both."}, "notes": ["The anisotropy is for 0 K, and includes the dipolar energy. We haven't tested the orbital moments against measurements.", "The remaining notes are on the crystal's structure and ground state.", "r²SCAN can give a metal moments that are too large, or that the real one lacks, and can choose the wrong order."], "caution": "The crystal's structure or ground state is in some doubt; see the notes after the results.", "values": {"anisotropy_constant_MJ_per_m3": -0.39, "anisotropy_energy_meV_per_magnetic_atom": -0.14, "easy_plane_at_right_angles_to": "c", "direction_is_clear_of_the_k_point_error": true, "orbital_moments_μB": {"spins along c": {"Mn": 0.013}, "spins along a": {"Mn": 0.017}}}, "structure": {"cell": {"a": 6.183}, "sites": [["Nb", "4a", 0, 0, 0], ["Mn", "4c", 0.25, 0.25, 0.25], ["Ru", "4d", 0.75, 0.75, 0.75], ["Al", "4b", 0.5, 0.5, 0.5]], "relaxed_in": "r²SCAN", "starting_structure": "a calculated one from the Open Quantum Materials Database"}, "ground_state": {"method": "r²SCAN", "program": "dft", "energy_above_hull_meV_per_atom": 63, "magnetic_order": "antiferromagnetic"}, "notes_on_the_results": {"notes": ["In the calculated order, spins are opposed in 2/3 of the Mn–Mn pairs at 4.37 Å and in none at 6.18 Å. The real crystal's pattern can be another.", "Spin–orbit coupling is added to the collinear state by second variation. In r²SCAN the spin moments within atomic spheres are Mn ±3.45, Ru ±0.06 μB.", "The spins lie in the plane at right angles to c. Along c they cost 0.144 meV per magnetic atom more, so K = −0.391 MJ/m³, to within about 0.036 from the k-points and how they are summed. The order has less symmetry than the crystal, and this is for the domain whose spins are reversed by the shortest step along [011] and kept by that along [110].", "In meV per magnetic atom, the energy along a less that along c is made of −0.120 from spin–orbit coupling in second variation with smearing, +0.009 from removing the smearing and −0.033 from the dipolar fields between the atoms (without a sample's shape). Half the change in each element's spin–orbit energy is Nb +0.020, Mn +0.037, Ru −0.184, Al +0.004. That splits what two elements cause together equally between them, and would add up to the first part if second order were exact.", "Orbital moments are means over a site's atoms, projected on orthogonalised (Löwdin) atomic orbitals, in second variation, and positive where parallel to the atom's spin.", "The dipolar part is summed over the spin density of the run without spin–orbit coupling. It leaves out each atom's field on itself, taking an atom to be all the points that lie nearest to it. With touching spheres as the atoms, it would be −0.032 meV per magnetic atom, in place of −0.033.", "In its projected form, r²SCAN sees the spin density only along the direction that is being tested, so a tilt of the spins away from that direction has no exchange field.", "The finest k-mesh has 3,456 points. The directions' energies are summed on it by tetrahedra, which have no smearing but converge more slowly with the k-mesh. The density, the spin and orbital moments and the elements' shares have a Gaussian smearing of 0.1 eV. The PAW data and the cutoff, of 528 eV, are the defaults of the DFT code.", "The remaining notes are on the crystal's structure and ground state.", "In its magnetic order, a distortion strains the crystal by up to 0.8%, which is averaged out in the structure that is given."]}, "run_times": {"this_property": ["r²SCAN single point (8 atoms, 432 k-points, spin-polarised): 52 s on 4 vCPUs (Intel Xeon).", "NumPy and SciPy, dipolar sum over the spin density: 6 s on 4 vCPUs (Intel Xeon).", "r²SCAN single point with force-theorem magnetic anisotropy, continued from the converged state (8 atoms, 432 k-points, 3,456-point k-mesh for the non-self-consistent bands, spin-polarised): 7.5 min on 4 vCPUs (Intel Xeon).", "Together these used 34 vCPU-minutes."]}}